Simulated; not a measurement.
{"what": "the Ta 4f XPS line, atom by atom", "series": ["the Ta 4f line in this stack, by the atom's bonds and depth, with typical atoms of the commonest and the most unlike bondings", "the core lines of amorphous Ta₂O₅ between electrodes, by the electrode"], "stack": "amorphous Ta₂O₅ between TiN(001) electrodes with 5.2 more O per nm²", "model": "The clean cell has 282 atoms and an area of 116 Å², with sides of 10.8 and 10.8 Å. It repeats the electrode and the oxide with no vacuum, so it's a shorted capacitor with two interfaces, whose outer planes of metal are 21.3 Å apart. The electrode is 5 atomic planes of rock-salt TiN(001). It has r²SCAN's lattice. The oxide has 6 O atoms beyond its formula for each interface. So thin a glass lies partly in layers along the electrodes. The learned potential PET-MAD melted the oxide and cooled it over 19 ps to its bulk's density, with springs that kept the electrode whole and the layers from mixing. r²SCAN took the lowest of 3 such stacks, tried 28 local disturbances on it (none of the last round lowered it by over 0.06 eV), and relaxed its atoms and period. It is one model, and a real interface has many structures. A barrier comes from a straight line through the oxide's inner potentials, extended towards the metal, though in a glass they can bend. ", "method": "XPS binding energies by ΔSCF in VASP 6.6.1, with plane waves to 420 eV and PAW potentials, in the meta-GGA r²SCAN, the meta-GGA LAK and the GGA PBEsol, each self-consistent. A binding energy is the total energy with one core electron taken from one atom, less the ground state's, with the atoms held. The valence electrons relax about the hole. The hole is spherical and has no spin, and the other core electrons are frozen, so there are no multiplets, spin–orbit splittings, satellites or widths. The structures were relaxed beforehand in our DFT code's r²SCAN. The runs have the one k-point (¼, ¼, 0), 0.2 eV of Gaussian smearing and no spin. The electron goes to the Fermi level, so the cell stays neutral. The hole's periodic images are removed by this study's own model of a Gaussian charge between grounded plates, with the oxide's calculated optical permittivity. The metal's electrons screen the hole, partly on its own atom, whose gain is counted in the bands within about 1 eV of the Fermi level. Holes are made only in the metal and within about 5.5 Å of it, since in so small a cell a further one and its images can pull the oxide's conduction band down to the Fermi level. The PAW files are N, O, Ta_sv_GW and Ti_sv. Where mixing didn't settle, a run went on by direct minimisation, and any error from FEXCP is that first try's.", "known_errors": "Against measurements, this study's HSE06 values (r²SCAN's at metals) were off on average by 0.32 eV (28.4%) in 55 shifts of atoms at interfaces or defects (with the right sign in 50 of the 51 of 0.3 eV or more), 0.33 eV (12.1%) in 16 shifts between layers (with the right sign in 16 of the 16 of 0.3 eV or more) and 0.42 eV (42% of a typical shift of 1 eV) in 38 lines counted from another element's or from a metal's Fermi level. Our marks are 25% with nine right signs in ten for each of the first two groups, and 0.5 eV for the third. By those, the first misses. Without GeO₂'s values, whose miss led us to change Ge's PAW file, the first group was 0.29 eV (26.6%) off, and the first misses. 49 more measured values have no calculated one. A measured peak's assignment to a bonding is itself often inferred, and some were measured on another shell, as Ga's and Ge's 3d. As a test of the frozen core, HSE06's shifts between gas molecules were set against all-electron ΔSCF in PySCF: Ta 4f was, in one shift, 0.02 eV (1%) too small. The oxide's binding energies include this model's interface dipole, and are probably too high: against 18 measurements, such stacks' barriers for electrons in our DFT code's HSE06 were 0.8 eV off on average (25%) with oxidised interfaces and 1.3 eV (42%) with stoichiometric ones, mostly too low. In r²SCAN, in two stacks on Ru, a 4 × 4 mesh of k-points lowered the metal's line by 0.12 to 0.13 eV, which can be most of a metal atom's shift, and six of the oxide's by up to 0.06 eV (6% of a shift of 1 eV). In four stacks, twice the area moved eight of the oxide's lines by −0.07 to +0.12 eV. It raised most those whose hole draws part of an electron into the oxide, as happens where the barrier is low. ", "notes": ["No value is given where the hole and its periodic images pull an empty level of the oxide down to the Fermi level, and so draw electrons from the metal, which sudden photoemission need not do. That is so in r²SCAN, LAK and PBEsol for Ta149, Ta254, Ta260 and Ta240.", "A hole within 3.5 Å of the metal can take much of an electron from it. Its value is then that of this well-screened state, which lies up to about 1 eV under the poorly screened one, may hold only part of the line's intensity, and doesn't count in a mean line. That is so in r²SCAN, LAK and PBEsol for Ta224."], "conventions": "A shift is positive where the binding energy is higher, and counts from a layer's mean line in the clean stack: Ta 4f from that of the amorphous Ta₂O₅. A mean line is that of the layer's regular inner atoms, with their mean initial state and the mean screening of up to three of them. In the oxide they are those 3 to 5.5 Å from the metal, which screens them more than it would a thick film, and so unevenly that this zero is uncertain by a few tenths of an eV. A shift's initial-state part is that of the core's Kohn–Sham level in the ground state, and its final-state part is the rest, which comes from how the hole is screened. Each binding energy is calculated as a difference from the same line in a gas. A shift uses no measured value. Bader charges are our DFT code's, in r²SCAN, without the hole. Atoms keep their numbers in the clean stack. A depth counts from the plane that divides two layers, which an interface's own atoms can lie on either side of.", "mean_lines": [{"line": "Ta 4f", "layer": "amorphous Ta₂O₅", "inner_atoms": 14, "of_which_a_hole_counts_in_the_mean": 1, "shift_eV": "the zero", "standard_deviation_of_their_initial_state_shifts_in_PBEsol_eV": 0.29, "part of the line that is screening by the other layers, in the continuum model, eV": -0.37}], "atoms_with_a_hole": [{"atom": "Ta224", "place": "3.3 Å into the amorphous Ta₂O₅ from the electrode's outer plane at interface 1", "bonds_angstrom": {"O181": 1.833, "O212": 1.907, "O252": 1.912, "O169": 1.916, "O194": 2.181}, "bader_charge": 2.98, "parts_of_PBEsol's_shift_eV": {"initial_state": 0.06, "final_state": -0.21}, "Ta 4f binding energy from the Fermi level, less that of gaseous TaF₅ from the vacuum, eV": {"r²SCAN": -10.16, "LAK": -10.01, "PBEsol": -10.04}, "its_gain_of_electrons_with_the_hole_in_r²SCAN": 0.39}, {"atom": "Ta149", "place": "3.6 Å into the amorphous Ta₂O₅ from the electrode's outer plane at interface 1", "bonds_angstrom": {"O209": 1.857, "O250": 1.916, "O222": 1.982, "O205": 2.015, "O194": 2.088, "O276": 2.139}, "bader_charge": 3.03}, {"atom": "Ta254", "place": "5.4 Å into the amorphous Ta₂O₅ from the electrode's outer plane at interface 1", "bonds_angstrom": {"O177": 1.903, "O274": 1.932, "O261": 1.983, "O257": 2.112, "O170": 2.182, "O270": 2.188, "O200": 2.213}, "bader_charge": 3.05}, {"atom": "Ta260", "place": "5.1 Å into the amorphous Ta₂O₅ from the electrode's outer plane at interface 2", "bonds_angstrom": {"O193": 1.799, "O232": 1.912, "O280": 1.915, "O150": 1.958, "O147": 1.993}, "bader_charge": 2.98}, {"atom": "Ta240", "place": "3.7 Å into the amorphous Ta₂O₅ from the electrode's outer plane at interface 2", "bonds_angstrom": {"O213": 1.82, "O278": 1.839, "O249": 1.852, "O235": 1.884}, "bader_charge": 2.92}, {"atom": "Ta243", "place": "3.5 Å into the amorphous Ta₂O₅ from the electrode's outer plane at interface 2", "bonds_angstrom": {"O150": 1.864, "O248": 1.9, "O199": 1.951, "O279": 1.984, "O156": 2.032, "O178": 2.224}, "bader_charge": 3.03, "parts_of_PBEsol's_shift_eV": {"final_state": 0.0}, "Ta 4f binding energy from the Fermi level, less that of gaseous TaF₅ from the vacuum, eV": {"r²SCAN": -10.38, "LAK": -10.24, "PBEsol": -10.27}, "its_gain_of_electrons_with_the_hole_in_r²SCAN": 0.21}, {"atom": "Ta195", "place": "2.7 Å into the amorphous Ta₂O₅ from the electrode's outer plane at interface 2", "bonds_angstrom": {"O227": 1.9, "O148": 1.913, "O214": 1.967, "O175": 2.073, "O199": 2.109, "O178": 2.155, "N17": 2.814}, "bader_charge": 2.98, "parts_of_PBEsol's_shift_eV": {"initial_state": 0.08, "final_state": -0.22}, "Ta 4f binding energy from the Fermi level, less that of gaseous TaF₅ from the vacuum, eV": {"r²SCAN": -10.15, "LAK": -10.0, "PBEsol": -10.03}, "its_gain_of_electrons_with_the_hole_in_r²SCAN": 0.31}], "agreement_of_the_functionals_on_those_shifts": {"margin": 0.1, "all methods": {"on_each_atom's_sign": {"agree": 3, "disagree": 0}, "on_each_pair's_order": {"agree": 2, "disagree": 0, "too_close_to_tell": 1}}, "LAK against r²SCAN": {"on_each_atom's_sign": {"agree": 3, "disagree": 0}, "on_each_pair's_order": {"agree": 2, "disagree": 0, "too_close_to_tell": 1}, "mean_difference": 0.00333, "mean_absolute_difference_as_percent_of_the_mean_size": 1.3, "mean_absolute_difference_in_changes_between_atoms_as_percent_of_their_mean_size": 4.3}, "PBEsol against r²SCAN": {"on_each_atom's_sign": {"agree": 3, "disagree": 0}, "on_each_pair's_order": {"agree": 2, "disagree": 0, "too_close_to_tell": 1}, "mean_difference": 0.0333, "mean_absolute_difference_as_percent_of_the_mean_size": 13.0, "mean_absolute_difference_in_changes_between_atoms_as_percent_of_their_mean_size": 4.3}}, "PBEsol's initial-state shifts of all the Ta atoms, with no hole": [{"layer": "amorphous Ta₂O₅", "bonded_to": "six O and one N", "atoms": 2, "mean_eV": 0.19, "range_eV": [0.08, 0.29]}, {"layer": "amorphous Ta₂O₅", "bonded_to": "four O", "atoms": 1, "mean_eV": -0.1}, {"layer": "amorphous Ta₂O₅", "bonded_to": "five O", "atoms": 17, "mean_eV": -0.12, "range_eV": [-0.54, 0.21]}, {"layer": "amorphous Ta₂O₅", "bonded_to": "six O", "atoms": 17, "mean_eV": 0.0, "range_eV": [0.84]}, {"layer": "amorphous Ta₂O₅", "bonded_to": "seven O", "atoms": 3, "mean_eV": 0.48, "range_eV": [0.42, 0.52]}], "median minutes for one hole on 32 CPUs, with each functional starting from the last one's orbitals": {"PBEsol": 14.4, "r²SCAN": 18.4, "LAK": 24.3}, "run_times": ["single points of the ground state in VASP, in PBEsol, then r²SCAN, then LAK (282 atoms): 2,340 s on 32 vCPUs (AMD EPYC).", "single points with a core hole in VASP, in PBEsol, then r²SCAN, then LAK, 7 runs (282 atoms): 2,973 to 4,399 s each on 32 vCPUs (AMD EPYC, Intel Xeon)."]}